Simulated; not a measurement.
{"material": "amorphous SiO₂/largely crystalline HfO₂ with an oxide layer of 75% Sn and 25% Tm", "family": "dipole layers between amorphous silica and largely crystalline hafnia", "design": {"dopant": "Sn", "codopant": "Tm", "share": 25}, "added_cations_1e14_per_cm2": {"Sn": 5.44, "Tm": 1.81}, "method": "Learned potentials made this structure. NEP89 quenched the two films, and PET-MAD relaxed them, and then, with every mass set to 25 u, melted the middle of the stack at 5000 K, held it at 3200 K for 4.5 ps, cooled it to 1400 K in 9 ps and then to 100 K, and relaxed it. r²SCAN in our DFT code at 500 eV (PAW, Γ point, dipole correction) then relaxed it for up to 12 steps, towards 0.12 eV/Å. Atoms tagged 0 stayed where the potentials put them, and those tagged 2 moved as one body. The undoped stacks' and crystalline oxides' values were calculated beforehand in our DFT code, with the same PAW files. A threshold shift is the vacuum step of a blank, which is the same stack with a layer of HfO₂, less this stack's. The learned potential is poor for open 4f shells, so it melted Lu in place of Tm, and only the DFT relaxation tells the two apart. There Tm is trivalent, with its 4f electrons held in the core, so their levels are left out of the gap.", "check_against_measurements": "This method missed its check: for six elements, differences between mean shifts were 0.32 V off, where 0.25 was allowed and predicting no change gives 0.44. That supports a large change's direction, and not its size. The other quantities are unchecked. No measured shift was compared for Sn. No measured shift was compared for Tm.", "limits": "There is no silicon channel, gate metal or fixed charge, and the layer was put at the interface by hand. The potentials have no explicit long-range electrostatics. PET-MAD's energies favour large dipoles more than r²SCAN's do, so it probably exaggerates differences between layers. The slab's free faces can set its gap. The melt's height is fixed by an assumed volume for each oxide, which the added thickness mostly repeats.", "note": "This is one small glass. Its step scatters from glass to glass by 0.6 to 1.2 V, depending on the layer, so only the mean of many is a prediction. A state's shares are as our DFT code divides it among the atoms, and another division would give other shares.", "caution": "Some of these results are doubtful; see the notes after them.", "zero_of_the_shifts": "The blank only adds HfO₂ to HfO₂, which should shift nothing, yet its vacuum step lies 0.26 ± 0.05 V from that of the stack with no layer, for an unknown cause. So the zero of these shifts is unsure by about that much, and those from the blank were mostly more negative than the measured ones. This layer's mean shift is negative from the blank and positive from the stack with no layer, so the calculation doesn't show which way it moves a threshold.", "threshold_shift_of_all_cells_V": {"mean": -0.07, "standard_error": 0.075, "cells": 117, "mean_from_the_stack_with_no_layer": 0.19}, "r2SCAN": {"vacuum_step_hafnia_less_silica_eV": -1.314, "slab_gap_eV": 3.156, "highest_filled_state_shares": {"O": 0.96, "Si": 0.0, "Hf": 0.04, "Sn": 0.0, "Tm": 0.0}, "lowest_empty_state_shares": {"O": 0.6, "Si": 0.04, "Hf": 0.03, "Sn": 0.33, "Tm": 0.01}, "threshold_shift_V": -0.311, "largest_force_left_eV_per_angstrom": 0.111, "dopants": {"Sn": {"effective_coordination_number": 4.74, "oxygen_bond_angstrom": 2.003, "share_of_its_oxygens_on_Si": 0.29, "share_of_its_oxygens_on_Hf": 0.58}, "Tm": {"effective_coordination_number": 4.83, "oxygen_bond_angstrom": 2.221, "share_of_its_oxygens_on_Si": 0.45, "share_of_its_oxygens_on_Hf": 0.64}}, "Si_O_Si_bridges": 43, "oxygens_on_one_Si": 10, "O_O_bonds": 0}, "structure_from_the_learned_potentials": {"cell_angstrom": [10.5, 10.5, 29.0], "elements": "O Si O O O O O O O O O O O Si Si Si O O Si Si O O O O Si Si O Si Si O Si O Si O O O O Si O Si Si O O O Si O O O O O Si O O O O O O O Si O Si O Si O O Si Si Si Si O O O O Hf O O O Hf O O O Hf O O Hf O O Hf Hf O O Hf O O O O Hf O O O O Hf Hf O Hf O Hf Hf O Hf O O O Hf O O Hf O O Hf O O O Hf Hf O Hf O O O O Hf Hf O O Hf O O O O O Hf O O O Sn Sn O Tm Tm O Sn O O O O O O Sn O Sn O O O Sn O O", "tags": "10011000111011110011001000001110011011000111110101101001111000011100110012112122211122112221111112212122222121121222112122112111221221122111222111111111111111111111111", "positions_angstrom": [[4.883, 9.804, 13.313], [8.002, 7.991, 5.917], [7.133, 3.147, 7.288], [7.88, 6.604, 9.357], [9.302, 4.824, 11.537], [8.863, 3.274, 5.38], [6.727, 7.056, 5.53], [1.797, 2.548, 8.367], [0.858, 9.069, 11.336], [4.129, 5.553, 12.592], [0.81, 4.663, 9.739], [3.029, 1.208, 6.453], [9.182, 0.174, 11.528], [4.69, 0.152, 11.954], [9.033, 1.165, 12.813], [3.476, 6.81, 13.373], [7.755, 9.486, 5.255], [6.931, 1.698, 5.031], [4.723, 4.823, 11.262], [2.143, 8.116, 11.064], [6.109, 5.636, 7.663], [7.339, 0.576, 7.391], [10.47, 2.529, 10.49], [2.779, 5.827, 8.268], [5.842, 5.8, 6.076], [6.678, 1.872, 8.158], [9.803, 2.257, 7.836], [6.895, 0.259, 5.833], [4.426, 8.966, 9.366], [1.1, 3.969, 12.424], [0.138, 4.05, 11.098], [10.271, 7.116, 8.048], [10.006, 3.238, 6.517], [9.745, 9.467, 14.426], [5.692, 3.574, 11.659], [5.298, 10.439, 5.835], [5.636, 5.686, 10.292], [6.666, 2.329, 11.294], [10.113, 4.796, 6.963], [2.876, 5.554, 6.669], [8.895, 7.682, 8.706], [7.02, 2.152, 9.723], [8.056, 2.534, 12.244], [4.993, 9.776, 10.615], [10.182, 9.884, 10.517], [3.316, 0.972, 11.898], [8.03, 8.326, 7.502], [3.394, 4.428, 10.413], [1.516, 6.285, 6.084], [4.33, 9.252, 16.678], [8.148, 9.672, 14.712], [4.183, 9.732, 8.0], [6.031, 1.056, 11.946], [0.881, 2.665, 5.868], [4.234, 6.1, 5.945], [9.269, 8.781, 9.8], [3.112, 8.041, 12.368], [2.918, 8.562, 9.747], [2.246, 5.383, 9.736], [3.01, 3.944, 6.475], [10.464, 6.344, 6.624], [6.355, 4.455, 5.261], [4.367, 0.51, 7.038], [1.84, 6.569, 10.77], [0.369, 0.347, 9.385], [6.293, 6.444, 9.056], [2.219, 2.569, 6.787], [7.271, 3.165, 5.675], [0.387, 1.942, 9.023], [5.483, 7.826, 8.977], [9.401, 7.14, 5.618], [5.075, 1.674, 7.941], [6.218, 9.498, 18.939], [9.243, 10.094, 23.541], [5.729, 7.189, 18.188], [0.389, 7.269, 20.291], [5.743, 8.63, 22.148], [9.361, 5.887, 19.714], [2.243, 0.853, 21.961], [2.244, 3.379, 22.149], [7.493, 0.888, 23.917], [7.604, 8.431, 17.862], [4.03, 2.11, 20.346], [2.316, 7.641, 18.469], [7.492, 7.512, 22.438], [3.991, 6.138, 23.909], [9.521, 3.991, 14.505], [0.864, 4.772, 14.465], [2.243, 10.096, 23.542], [3.994, 8.946, 23.969], [9.241, 0.848, 21.958], [5.676, 0.72, 19.788], [7.517, 1.556, 20.28], [6.949, 6.021, 12.755], [9.528, 1.712, 18.006], [7.583, 6.93, 20.206], [8.936, 5.507, 16.365], [3.993, 0.888, 23.912], [2.243, 8.629, 22.15], [7.564, 7.103, 16.301], [5.744, 6.105, 21.956], [2.246, 6.151, 19.862], [3.993, 2.263, 22.442], [9.243, 3.374, 22.153], [5.743, 4.847, 23.538], [7.49, 3.698, 23.968], [3.991, 7.514, 22.439], [0.305, 3.302, 18.049], [7.492, 8.946, 23.964], [4.241, 8.567, 18.502], [3.382, 1.219, 14.912], [0.494, 3.695, 23.968], [4.19, 3.905, 16.802], [5.744, 10.097, 23.541], [9.244, 8.625, 22.15], [0.49, 6.136, 23.918], [9.363, 0.809, 19.834], [3.775, 4.978, 19.555], [9.246, 6.098, 21.957], [2.157, 0.915, 19.724], [2.237, 6.102, 21.959], [3.994, 3.697, 23.967], [0.728, 4.865, 19.454], [0.507, 8.728, 18.715], [0.492, 7.508, 22.443], [6.25, 4.296, 19.268], [5.726, 6.047, 19.838], [3.77, 10.133, 19.668], [0.494, 8.945, 23.969], [7.492, 6.139, 23.909], [2.446, 3.606, 14.551], [2.242, 4.846, 23.541], [7.492, 2.261, 22.443], [5.376, 1.644, 18.126], [10.011, 6.486, 14.807], [0.493, 2.26, 22.442], [5.743, 3.38, 22.147], [0.602, 10.077, 20.271], [0.488, 4.764, 16.529], [0.43, 2.173, 20.199], [5.746, 0.854, 21.96], [9.243, 4.845, 23.541], [0.491, 0.886, 23.913], [9.052, 9.569, 18.814], [7.175, 8.611, 14.052], [8.171, 4.546, 13.165], [4.565, 3.359, 18.678], [10.477, 1.535, 13.346], [10.332, 0.372, 16.47], [2.012, 1.977, 13.154], [7.332, 4.976, 15.106], [6.525, 6.819, 14.542], [8.994, 4.505, 18.193], [4.546, 7.297, 14.505], [1.406, 0.018, 18.008], [2.378, 2.586, 18.347], [0.895, 2.189, 16.279], [2.024, 6.53, 14.132], [3.83, 9.767, 14.913], [8.012, 9.819, 16.343], [0.627, 8.102, 14.87], [4.061, 7.358, 20.342], [1.935, 9.493, 14.5], [8.02, 0.649, 13.99], [2.876, 2.586, 16.248], [9.32, 7.074, 18.108], [0.296, 8.704, 16.707]]}, "structure_after_r2SCAN": {"cell_angstrom": [10.5, 10.5, 29.0], "elements": "O Si O O O O O O O O O O O Si Si Si O O Si Si O O O O Si Si O Si Si O Si O Si O O O O Si O Si Si O O O Si O O O O O Si O O O O O O O Si O Si O Si O O Si Si Si Si O O O O Hf O O O Hf O O O Hf O O Hf O O Hf Hf O O Hf O O O O Hf O O O O Hf Hf O Hf O Hf Hf O Hf O O O Hf O O Hf O O Hf O O O Hf Hf O Hf O O O O Hf Hf O O Hf O O O O O Hf O O O Sn Sn O Tm Tm O Sn O O O O O O Sn O Sn O O O Sn O O", "tags": "10011000111011110011001000001110011011000111110101101001111000011100110012112122211122112221111112212122222121121222112122112111221221122111222111111111111111111111111", "positions_angstrom": [[5.0, 9.668, 13.142], [8.002, 7.991, 5.917], [7.133, 3.147, 7.288], [7.927, 6.558, 9.34], [9.406, 4.766, 11.546], [8.863, 3.274, 5.38], [6.727, 7.056, 5.53], [1.797, 2.548, 8.367], [0.973, 9.011, 11.26], [4.249, 5.486, 12.558], [0.88, 4.608, 9.736], [3.029, 1.208, 6.453], [9.326, 0.15, 11.515], [4.798, 0.123, 11.867], [9.136, 1.089, 12.826], [3.656, 6.75, 13.346], [7.755, 9.486, 5.255], [6.931, 1.698, 5.031], [4.813, 4.801, 11.207], [2.262, 8.044, 11.052], [6.109, 5.636, 7.663], [7.339, 0.576, 7.391], [10.484, 2.464, 10.459], [2.779, 5.827, 8.268], [5.842, 5.8, 6.076], [6.678, 1.872, 8.158], [9.803, 2.257, 7.836], [6.895, 0.259, 5.833], [4.556, 8.966, 9.326], [1.19, 3.818, 12.364], [0.207, 3.965, 11.07], [10.271, 7.116, 8.048], [10.006, 3.238, 6.517], [9.86, 9.304, 14.17], [5.865, 3.617, 11.559], [5.298, 10.439, 5.835], [5.616, 5.806, 10.283], [6.781, 2.314, 11.285], [10.113, 4.796, 6.963], [2.876, 5.554, 6.669], [8.895, 7.682, 8.706], [7.092, 2.096, 9.711], [8.174, 2.465, 12.247], [5.18, 9.837, 10.502], [10.272, 9.833, 10.483], [3.381, 0.865, 11.798], [8.03, 8.326, 7.502], [3.485, 4.371, 10.367], [1.516, 6.285, 6.084], [4.664, 9.262, 16.483], [8.306, 9.56, 14.65], [4.183, 9.732, 8.0], [6.066, 1.115, 11.989], [0.881, 2.665, 5.868], [4.234, 6.1, 5.945], [9.29, 8.763, 9.808], [3.206, 7.979, 12.372], [3.109, 8.443, 9.774], [2.312, 5.328, 9.735], [3.01, 3.944, 6.475], [10.464, 6.344, 6.624], [6.355, 4.455, 5.261], [4.367, 0.51, 7.038], [1.919, 6.501, 10.791], [0.424, 0.296, 9.327], [6.341, 6.46, 9.03], [2.219, 2.569, 6.787], [7.271, 3.165, 5.675], [0.401, 1.896, 8.992], [5.636, 7.886, 8.873], [9.401, 7.14, 5.618], [5.075, 1.674, 7.941], [6.614, 9.404, 18.747], [9.693, 10.03, 23.265], [6.092, 7.118, 17.921], [0.85, 7.199, 20.032], [6.193, 8.566, 21.872], [9.832, 5.791, 19.477], [2.693, 0.789, 21.685], [2.694, 3.315, 21.873], [7.944, 0.824, 23.641], [8.024, 8.28, 17.763], [4.484, 2.062, 20.067], [2.74, 7.559, 18.198], [7.942, 7.448, 22.161], [4.442, 6.074, 23.633], [9.705, 3.94, 14.524], [1.105, 4.688, 14.347], [2.694, 10.032, 23.266], [4.444, 8.882, 23.693], [9.691, 0.784, 21.682], [6.125, 0.664, 19.52], [7.965, 1.496, 20.008], [7.13, 5.977, 12.756], [9.99, 1.565, 17.724], [8.019, 6.901, 19.88], [9.224, 5.345, 16.226], [4.444, 0.824, 23.636], [2.694, 8.565, 21.874], [7.94, 6.97, 16.177], [6.194, 6.041, 21.68], [2.691, 6.078, 19.591], [4.443, 2.199, 22.166], [9.693, 3.31, 21.877], [6.193, 4.783, 23.262], [7.94, 3.634, 23.691], [4.442, 7.45, 22.163], [0.723, 3.194, 17.841], [7.942, 8.882, 23.688], [4.642, 8.518, 18.276], [3.692, 1.186, 14.716], [0.944, 3.631, 23.691], [4.65, 3.915, 16.55], [6.194, 10.033, 23.265], [9.695, 8.561, 21.873], [0.94, 6.072, 23.641], [9.796, 0.711, 19.563], [4.23, 4.902, 19.308], [9.697, 6.034, 21.68], [2.61, 0.847, 19.432], [2.688, 6.038, 21.683], [4.444, 3.633, 23.691], [1.184, 4.783, 19.205], [0.949, 8.666, 18.452], [0.943, 7.444, 22.167], [6.707, 4.255, 18.974], [6.15, 5.986, 19.568], [4.208, 10.081, 19.452], [0.944, 8.881, 23.693], [7.943, 6.075, 23.633], [2.779, 3.611, 14.317], [2.693, 4.782, 23.264], [7.942, 2.197, 22.167], [5.815, 1.574, 17.847], [10.221, 6.368, 14.606], [0.944, 2.196, 22.165], [6.193, 3.316, 21.871], [1.075, 10.024, 19.991], [0.848, 4.706, 16.364], [0.865, 2.109, 19.905], [6.196, 0.79, 21.684], [9.693, 4.781, 23.265], [0.941, 0.822, 23.637], [9.466, 9.41, 18.71], [7.218, 8.554, 14.085], [8.311, 4.474, 13.181], [5.034, 3.301, 18.402], [10.553, 1.441, 13.461], [10.787, 0.332, 16.097], [2.132, 1.848, 13.129], [7.477, 4.84, 15.079], [6.703, 6.72, 14.554], [9.407, 4.344, 18.047], [4.724, 7.213, 14.471], [1.871, -0.068, 17.711], [2.83, 2.53, 18.067], [1.33, 2.179, 16.002], [2.214, 6.479, 14.11], [4.002, 9.725, 14.771], [8.356, 9.692, 16.273], [0.791, 8.023, 14.65], [4.486, 7.286, 20.077], [2.044, 9.57, 14.442], [8.113, 0.541, 13.958], [3.311, 2.635, 15.997], [9.776, 6.92, 17.864], [0.575, 8.654, 16.478]]}, "notes_on_the_results": {"known_limit": "Where our DFT code holds a lanthanide's 4f shell in the core, it uses pslibrary's PAW files with an added f projector. That projector was set by agreement with VASP, so a repeat in VASP isn't wholly independent. "}, "run_times": ["melt and quench of 2 cells with the learned potential PET-MAD, 64 runs (167 atoms): 2,134 to 5,450 s each on 4 vCPUs (AMD EPYC, Intel Xeon).", "r²SCAN relaxation in our DFT code, 127 runs (167 atoms): 148 to 1,973 s each on 16 vCPUs (AMD EPYC, Intel Xeon).", "HSE06 single point in our DFT code, 4 runs (167 atoms): 492 to 807 s each on 16 vCPUs (AMD EPYC)."]}